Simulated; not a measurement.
{"formula": "AgTa2S4", "space_group": "P3m1", "property": "relaxed structure and formation energy", "method": {"name": "r²SCAN+rVV10", "program": "dft", "known_error": "On layered crystals in our tests, it missed measured formation enthalpies by 0.08 eV per atom and volumes by 1.9% on average. Its competing phases and elements may have used any of our builds. Put on one zero, their energies agreed within 0.13 meV per atom in nine of ten, but about one magnetic run in fifty ended in another state."}, "notes": ["A learned potential took the relaxation's first steps, and DFT finished it. No distortion of lower symmetry was looked for, except any that an order of spins or orbitals brings, so the crystal may be unstable against one.", "The values with spin–orbit coupling rest on a further run, with no atom moved. All the others leave it out.", "The hull is built from a list of measured and predicted phases of these elements, in the same method. Most of those were relaxed by a learned potential and then loosely by DFT, which in a few left the potential's cell as it was.", "In our tests the cohesive energies of 22 transition metals missed by 0.4 eV per atom on average, and a compound carries its elements' errors in proportion.", "The states at the Fermi level are averaged over about 0.1 eV.", "A label such as Ta1 counts that element's sites, in the structure's order.", "The formation energy is relative to fcc Ag, bcc Ta and orthorhombic S₈."], "caution": "Some of these results are doubtful; see the notes after them.", "values": {"formation_energy_eV_per_atom": -1.026, "energy_above_hull_meV_per_atom": 24, "cohesive_energy_eV_per_atom": 5.62, "band_gap_eV": 0.0, "states_at_fermi_level_per_eV_per_atom": 0.35, "unenhanced_sommerfeld_coefficient_mJ_per_K2_per_mol_of_atoms": 0.83, "density_g_per_cm3": 7.61, "volume_Å3_per_atom": 18.63, "magnetic_order": "none", "formation_energy_with_spin_orbit_eV_per_atom": -1.021, "band_gap_with_spin_orbit_eV": 0.0, "states_at_fermi_level_with_spin_orbit_per_eV_per_atom": 0.35, "dimensions_of_bonding": 2, "is_polar": true, "nearest_neighbours_Å": {"Ag–S": 2.4, "Ta–S": 2.45}, "neighbours": {"Ag": "4 S (1 at 2.40 and 3 at 2.68 Å) [AgS₄, with angles of 77 and 134°]", "Ta1 and Ta2": "6 S at 2.45 to 2.49 Å and 6 Ta at 3.35 Å [TaS₆ trigonal prism]", "S1 and S4": "3 Ta at 2.45 Å", "S2": "1 Ag at 2.40 Å and 3 Ta at 2.48 Å", "S3": "3 Ta at 2.49 Å and 3 Ag at 2.68 Å"}, "shortest_distances_of_other_pairs_Å": {"Ag–Ag": 3.35, "Ag–Ta": 3.44}, "lowest_mixture_of_other_formulas": [{"formula": "AgTa4S8", "space_group": "P6_3/mmc", "share_of_atoms": 0.929, "formation_energy_eV_per_atom": -1.131, "structure_is_by_analogy": true}, {"formula": "Ag", "share_of_atoms": 0.071}], "energy_above_that_mixture_meV_per_atom": 24}, "structure": {"cell": {"a": 3.347, "c": 13.443}, "sites": [["Ag", "1a", 0, 0, 0], ["Ta", "1a", 0, 0, 0.2555], ["Ta", "1b", "1/3", "2/3", 0.7059], ["S", "1a", 0, 0, 0.5936], ["S", "1a", 0, 0, 0.8214], ["S", "1b", "1/3", "2/3", 0.1385], ["S", "1b", "1/3", "2/3", 0.3679]], "relaxed_in": "r²SCAN+rVV10", "before_relaxation": {"source": "a guess, made by putting other elements into another crystal's structure, and relaxing or resizing it with learned potentials", "space_group": "P3m1", "cell": {"a": 3.356, "c": 13.848}, "sites": [["Ag", "1a", 0, 0, 0], ["Ta", "1a", 0, 0, 0.2524], ["Ta", "1b", "1/3", "2/3", 0.713], ["S", "1a", 0, 0, 0.6026], ["S", "1a", 0, 0, 0.8248], ["S", "1b", "1/3", "2/3", 0.1385], ["S", "1b", "1/3", "2/3", 0.3624]]}}, "notes_on_the_results": {"notes": ["Through its 4 S, Ag shares a face with 1 Ta, and corners with 6 Ag (Ag–S–Ag 77°) and 9 Ta. Through its 6 S, Ta1 shares a face with 1 Ag, edges with 6 Ta, and corners with 6 Ag. Through its 6 S, Ta2 shares edges with 6 Ta, and corners with 3 Ag.", "The strongest bonds, judged by their lengths, form layers, and the shortest contact between those is S–S at 3.60 Å.", "Learned potentials relaxed some other structures of this formula and put them higher, and DFT didn't calculate them, so one may still be lower.", "No lower state came from starting with parallel or opposed spins."]}, "run_times": {"relaxation_and_ground_state": ["The learned potential PET-MAD, first guess at the structure, which DFT may not use (7 atoms): 15 s on 4 vCPUs (AMD EPYC).", "r²SCAN+rVV10 single point, 7 runs (7 atoms): from 9 s (324 k-points, light settings) to 16 s (324 k-points, spin-polarised, light settings) on 4 vCPUs (AMD EPYC), summing to 88 s.", "r²SCAN+rVV10 single point, 3 runs (spin-polarised, light settings): from 16 s (14 atoms, 162 k-points) to 27 s (28 atoms, 72 k-points) on 16 vCPUs (AMD EPYC), summing to 64 s.", "r²SCAN+rVV10 relaxation, 2 runs (7 atoms): 11 s (288 k-points, 7 steps) and 12 s (900 k-points, 6 steps) on 16 vCPUs (AMD EPYC).", "r²SCAN+rVV10 single point with band energies (7 atoms, 432 k-points, bands at 192 k-points): 9 s on 16 vCPUs (AMD EPYC).", "r²SCAN+rVV10 single point with density of states (7 atoms, 225 k-points, 1,800-point k-mesh for the density of states): 9 s on 16 vCPUs (AMD EPYC).", "r²SCAN+rVV10+SOC single point with density of states (7 atoms, 225 k-points, 1,800-point k-mesh for the density of states): 11 s on 16 vCPUs (AMD EPYC).", "Together these used 38 vCPU-minutes."]}}